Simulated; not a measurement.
{"formula": "Ta7Mo", "space_group": "Pmmm", "property": "orbital make-up of the electronic states", "method": {"name": "r²SCAN, with Löwdin's projections of the states", "program": "our DFT code", "known_error": "In our tests on 61 crystals, our DFT code and VASP agreed within 0.05 eV on a centre and 1 point on a share nine times in ten, but another choice of orbitals often changes a share by 10 to 60% of itself, and typically moves a centre by 0.1 eV, or by 0.3 for an early metal's d and 0.7 for a metal's p."}, "notes": ["Our DFT code projects the states on free atoms' orbitals, made orthogonal by Löwdin's method, and our own script averages over energy, so counts and shares are approximate.", "A shell's centre is the mean energy of the middle 80% of its filled states, over all its element's atoms, and its marks are the means around their 10% and 90% points. Its count includes its share of the bonds, so a formally empty shell has one too.", "Energies are from the Fermi level, and states are counted down to −17 eV. A shell may have gaps between its marks, so its centre is a mean and needn't be a level. Weight in a distant band can pull a mark far out, and the centre too.", "Densities of states are of both spins, and are converged to about 5%, except beside narrow peaks and in dips. Those at the Fermi level are averaged over about 0.1 eV, so beside a steep edge they take in its tail.", "The rest of the states lies in shells that aren't named, such as most elements' outer s, or in no orbital, as between the atoms. Most metals' empty p shells aren't projected on, so their neighbours' counts and shares take in part of that weight.", "These states are calculated without spin–orbit coupling, which would split Ta 5d."], "structure": {"cell": {"a": 3.28, "b": 4.656, "c": 9.272}, "sites": [["Ta", "1a", 0, 0, 0], ["Ta", "1c", 0, 0, 0.5], ["Ta", "1f", 0.5, 0.5, 0], ["Ta", "2r", 0, 0.5, 0.2612], ["Ta", "2s", 0.5, 0, 0.2462], ["Mo", "1h", 0.5, 0.5, 0.5]], "relaxed_in": "r²SCAN", "starting_structure": "a calculated one from the Alexandria database"}, "values": {"filled_shells": {"Ta 5d": {"electrons_per_atom": 4.0, "centre_eV": -1.8, "lower_mark_eV": -3.8, "upper_mark_eV": -0.4}, "Mo 4d": {"electrons_per_atom": 5.4, "centre_eV": -1.95, "lower_mark_eV": -3.8, "upper_mark_eV": -0.5}}, "states_at_the_fermi_level_per_eV_per_atom": 1.03, "mean_states_per_eV_per_atom_in_ranges_from_the_fermi_level": {"−1.5 to 0 eV": 1.39, "−0.3 to 0 eV": 1.23, "0 to 0.3 eV": 0.93, "0 to 1.5 eV": 0.55}, "shares_at_the_fermi_level_percent": {"Ta 5d": 77, "Mo 4d": 9, "the rest": 15}, "states_at_the_fermi_level_per_eV_per_atom_of_its_element": {"Ta 5d": 0.9, "Mo 4d": 0.7}}, "ground_state": {"method": "r²SCAN", "program": "our DFT code", "energy_above_hull_meV_per_atom": 18, "magnetic_order": "none"}, "notes_on_the_results": {"notes": ["Within 1.5 eV of the Fermi level the density of states, per eV and atom and averaged over about 0.1 eV, is highest (1.65) at −0.45 eV. It stays above half of that from −1.98 to +0.38 eV, which reaches beyond those 1.5 eV. Within 1.5 eV of the Fermi level it is lowest (0.29) at +1.35 eV."]}, "run_times": {"this_property": ["Our DFT code, r²SCAN single point with density of states (8 atoms, 352 k-points, 1,960-point k-mesh for the density of states): 32 s on 16 vCPUs (Intel Xeon)."]}}